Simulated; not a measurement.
{"formula": "RbAsP2O8", "space_group": "P-3", "property": "electric field gradients and quadrupole couplings", "method": {"name": "r²SCAN", "program": "dft", "known_error": "In our tests on 74 crystals, 83 quadrupole couplings of various elements lay typically 10% from the measured ones, and within 25% four times in five, though small ones can be far off."}, "notes": ["The gradients are for atoms at rest. Vzz is the tensor's principal value of largest size. A coupling is the size of eQVzz/h, for the isotope's tabulated quadrupole moment Q (Stone, IAEA, INDC(NDS)-0833, 2021). A site's number counts its element's sites in the structure's order.", "The remaining notes are on the crystal's structure and ground state.", "The gap in r²SCAN is typically 20 to 30% too narrow, by our tests."], "structure": {"cell": {"a": 4.644, "c": 8.786}, "sites": [["Rb", "1a", 0, 0, 0], ["As", "1b", 0, 0, 0.5], ["P", "2d", "1/3", "2/3", 0.3134], ["O", "2d", "1/3", "2/3", 0.1452], ["O", "6g", 0.0425, 0.3338, 0.3776]], "relaxed_in": "r²SCAN", "starting_structure": "a calculated one from the Open Quantum Materials Database"}, "values": {"sites": {"Rb": {"Vzz_1e21_V_per_m2": 4.78, "asymmetry": 0.0, "isotope": "87Rb", "quadrupole_coupling_size_MHz": 15.4, "highest_NQR_line_MHz": 7.71}, "As": {"Vzz_1e21_V_per_m2": 0.45, "asymmetry": 0.0, "Vzz_axis": "along c", "isotope": "75As", "quadrupole_coupling_size_MHz": 3.39, "highest_NQR_line_MHz": 1.7}, "P": {"Vzz_1e21_V_per_m2": -5.77, "asymmetry": 0.0}, "O1": {"Vzz_1e21_V_per_m2": 7.47, "asymmetry": 0.0, "isotope": "17O", "quadrupole_coupling_size_MHz": 4.62, "highest_NQR_line_MHz": 1.39}, "O2": {"Vzz_1e21_V_per_m2": 14.7, "asymmetry": 0.45, "isotope": "17O", "quadrupole_coupling_size_MHz": 9.07, "highest_NQR_line_MHz": 2.63}}}, "ground_state": {"method": "r²SCAN", "program": "dft", "energy_above_hull_meV_per_atom": 0, "magnetic_order": "none"}, "notes_on_the_results": {"notes": ["By Löwdin's projections, As's p orbital along the axis of Vzz holds 0.64 electrons, and the two across it 0.64 each on average. These counts move charge from anions to cations, so they compare only between sites with like neighbours, and to about 0.03 electron. In our tests an imbalance of under 0.2 electron followed the gradient poorly."]}, "run_times": {"this_property": ["r²SCAN single point with electric field gradients (12 atoms, 288 k-points): 16 s on 4 vCPUs (Intel Xeon).", "r²SCAN single point (12 atoms, 288 k-points): 19 s on 4 vCPUs (Intel Xeon).", "Together these used 2.3 vCPU-minutes."]}}